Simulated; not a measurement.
{"material": "amorphous In₄₃Ga₃₉Sn₁₈ oxide", "family": "amorphous oxide semiconductors", "design": {"base": "In", "second": "Sn", "second_percent": 18, "third": "Ga", "third_percent": 39, "fourth": null, "fourth_percent": 0}, "nominal_atomic_percent": {"Ga": 15.06, "In": 16.6, "O": 61.39, "Sn": 6.95}, "method": "One cell of this glass, which learned potentials quenched from the melt and DFT then relaxed. One cell's values scatter about the glass's. Springs kept the hot anions from pairing. So fast a quench leaves more disorder than a real glass has, and the composition may really crystallise or unmix. VASP then calculated the cells in r²SCAN+rVV10 at one k-point, without spin. A cell counts as relaxed if no force is over 0.15 eV/Å. A learned potential proposes how the ions follow a strain or a field, and directions in which it slides are pinned. That can leave one cell's modulus a fifth too high. The moduli are Voigt's averages, an upper bound. Neighbours are counted within 1.32 times the cation's usual distance to its three nearest anions, and their means are over the cations. The mean bond length averages each kind of bond's median. The formation energy is from the elements' crystals and molecules, whose runs had their own cutoff and k-meshes, with no correction. The electrons' responses are plain r²SCAN's. ε∞ is from our DFT code, by perturbation theory on a 3×3×3 mesh, with the cells as VASP had relaxed them. The ions' part of κ is VASP's, with Born charges from a finite field at one k-point. The spectrum is VASP's, of independent electrons on a 3×3×3 mesh, with the empty bands raised by HSE06's shift. Tauc's line is fitted where α is 30,000 to 200,000 per cm, and no gap is given where it ends well below the cells' lowest transitions. The index is at 633 nm, from our DFT code's ε∞, with that spectrum's dispersion.", "check_against_measurements": {"summary": "Against measurements on dense films and bulk glasses of oxides and oxynitrides, this method's mean error, and its root-mean-square error in a change, were: density 1% low and 5% (45 cases); Young's modulus 18% low and 21% (29 cases); index 1% high and 3% (34 cases); dielectric constant κ 3% low and 37% (76 cases); Tauc gap 13% low and 23% (31 cases, and 1 with no value). Over amorphous materials of all sorts, they were 1% high and 2% for 50 bond lengths, and 1% high and 13% for 53 coordination numbers. No formation energy or thermal conductivity was compared. Those cases had ε∞ from VASP's finite field at one k-point, so the index and κ with our DFT code's ε∞ haven't been compared with measurements.", "properties": {"density": {"bar": "met", "least_change_taken_as_resolved": "12%"}, "Young's modulus": {"bar": "missed, with an error in a change of 21% (23% among films), against a bar of 11% and 64% for predicting no change", "least_change_taken_as_resolved": "26%"}, "refractive index": {"bar": "missed, with an error in a change of 4.1% among films, against a bar of 3.5% and 19% for predicting no change", "least_change_taken_as_resolved": "7%"}, "dielectric constant κ": {"bar": "missed, with an error in a change of 37% (45% among films), against a bar of 15% and 90% for predicting no change", "least_change_taken_as_resolved": "57%"}, "mean bond length": {"bar": "missed, with an error in a change of 2.7% among films, against a bar of 2% and 22% for predicting no change", "least_change_taken_as_resolved": "4%"}, "mean coordination number": {"bar": "missed, with an error in a change of 13% (15% among films), against a bar of 10% and 69% for predicting no change", "least_change_taken_as_resolved": "17%"}}}, "atoms_in_the_cell": {"Ga": 15, "In": 17, "O": 62, "Sn": 7}, "density_g_per_cm3": 6.296, "youngs_modulus_gpa": 107.325, "mean_coordination": 5.205, "mean_bond_length_angstrom": 2.051, "formation_energy_ev_per_atom": -1.854, "static_dielectric_constant": 15.609, "refractive_index": 2.087, "bulk_modulus_gpa": 85.509, "shear_modulus_gpa": 41.573, "electronic_dielectric_constant": 4.153, "hse06_gap_between_levels_at_gamma_ev": 2.601, "failures": [], "structure_from_the_learned_potential": {"cubic_cell_side_angstrom": 10.861, "positions_angstrom": {"Ga": [[7.703, 3.726, 3.914], [5.519, 10.53, 7.006], [0.764, 4.125, 1.338], [4.203, 7.057, 1.579], [9.62, 9.625, 0.175], [1.542, 6.488, 5.022], [8.026, 1.545, 1.736], [10.857, 10.365, 5.362], [6.644, 5.737, 6.223], [8.554, 4.781, 0.993], [10.418, 8.323, 2.792], [8.605, 5.956, 8.852], [9.821, 2.724, 10.024], [3.836, 2.203, 7.996], [8.226, 0.897, 4.768]], "In": [[0.913, 6.852, 10.7], [4.219, 4.85, 3.498], [1.703, 3.001, 4.823], [0.203, 8.556, 7.829], [9.461, 6.045, 4.392], [8.467, 0.098, 8.272], [3.674, 4.317, 10.722], [3.133, 0.051, 5.23], [9.171, 3.011, 6.805], [2.703, 9.66, 2.354], [4.831, 1.7, 2.316], [3.151, 9.477, 9.835], [3.733, 6.668, 8.125], [7.021, 8.889, 2.516], [7.915, 8.705, 5.4], [1.031, 1.235, 7.765], [5.424, 2.726, 5.537]], "O": [[9.118, 1.754, 3.3], [2.624, 7.23, 6.283], [8.743, 7.842, 3.362], [10.309, 5.319, 0.737], [5.087, 3.412, 7.47], [9.954, 1.596, 8.56], [2.177, 5.372, 8.806], [1.508, 0.285, 1.495], [1.724, 0.174, 9.459], [7.318, 1.972, 8.951], [2.043, 5.345, 0.794], [6.715, 2.544, 2.883], [4.74, 0.632, 8.424], [4.704, 8.239, 9.253], [8.071, 8.718, 0.636], [4.161, 9.404, 6.582], [7.518, 4.762, 7.605], [4.02, 0.203, 0.126], [7.576, 7.453, 8.682], [3.251, 2.712, 1.279], [1.802, 8.052, 9.123], [5.389, 2.877, 10.486], [5.104, 6.625, 6.497], [1.191, 1.007, 4.464], [9.546, 0.396, 1.101], [0.416, 6.877, 3.594], [3.963, 2.854, 4.02], [7.771, 10.281, 3.901], [9.955, 8.862, 6.065], [4.072, 0.039, 3.193], [8.229, 5.071, 2.736], [9.768, 4.167, 8.722], [0.123, 6.033, 6.157], [8.103, 6.707, 5.841], [2.375, 4.9, 4.604], [6.505, 0.626, 1.191], [2.749, 2.736, 9.339], [6.135, 4.619, 4.762], [5.651, 8.113, 1.111], [7.642, 5.167, 10.292], [3.857, 6.908, 3.436], [2.571, 9.05, 4.33], [10.847, 8.444, 0.988], [0.524, 3.228, 6.756], [9.166, 4.103, 5.009], [1.22, 10.265, 6.762], [7.477, 2.317, 5.65], [6.85, 10.182, 9.504], [4.915, 5.362, 9.383], [2.865, 8.187, 0.896], [0.574, 2.686, 0.09], [10.752, 9.993, 3.504], [8.657, 2.927, 0.589], [7.287, 10.181, 6.78], [9.832, 9.671, 9.207], [0.677, 3.054, 2.823], [5.119, 0.746, 5.58], [6.041, 8.327, 4.353], [2.744, 1.792, 6.56], [4.702, 5.294, 1.506], [9.606, 0.801, 6.035], [10.395, 6.646, 8.826]], "Sn": [[0.552, 5.035, 7.807], [2.296, 1.464, 0.029], [6.567, 8.282, 10.126], [0.057, 1.054, 2.645], [6.365, 3.932, 9.079], [5.851, 0.926, 10.15], [4.223, 7.974, 5.155]]}}, "structure_relaxed_by_dft": {"cubic_cell_side_angstrom": 10.834, "positions_angstrom": {"Ga": [[7.689, 3.691, 3.914], [5.516, 10.492, 6.991], [0.766, 4.136, 1.357], [4.19, 7.038, 1.566], [9.613, 9.61, 0.156], [1.539, 6.481, 4.999], [7.992, 1.54, 1.743], [0.017, 10.338, 5.329], [6.622, 5.715, 6.207], [8.528, 4.799, 1.001], [10.378, 8.291, 2.768], [8.594, 5.95, 8.812], [9.78, 2.715, 10.018], [3.825, 2.201, 7.98], [8.196, 0.881, 4.79]], "In": [[0.929, 6.848, 10.669], [4.209, 4.82, 3.474], [1.702, 2.994, 4.817], [0.238, 8.507, 7.77], [9.43, 6.022, 4.384], [8.479, 0.08, 8.233], [3.658, 4.311, 10.694], [3.127, 0.04, 5.219], [9.137, 3.012, 6.811], [2.626, 9.6, 2.365], [4.791, 1.66, 2.31], [3.156, 9.467, 9.81], [3.718, 6.671, 8.117], [6.989, 8.89, 2.492], [7.895, 8.672, 5.368], [1.026, 1.228, 7.742], [5.393, 2.716, 5.523]], "O": [[9.085, 1.755, 3.31], [2.598, 7.215, 6.295], [8.702, 7.814, 3.343], [10.289, 5.331, 0.734], [5.083, 3.414, 7.461], [9.938, 1.586, 8.557], [2.18, 5.35, 8.806], [1.497, 0.292, 1.491], [1.727, 0.174, 9.432], [7.323, 1.99, 8.943], [2.056, 5.354, 0.816], [6.671, 2.529, 2.869], [4.734, 0.626, 8.408], [4.709, 8.238, 9.226], [8.067, 8.686, 0.622], [4.147, 9.37, 6.576], [7.512, 4.738, 7.582], [4.018, 0.229, 0.134], [7.553, 7.442, 8.624], [3.224, 2.718, 1.291], [1.831, 8.026, 9.082], [5.367, 2.868, 10.466], [5.081, 6.601, 6.486], [1.183, 0.998, 4.449], [9.523, 0.423, 1.073], [0.412, 6.843, 3.565], [3.928, 2.822, 4.007], [7.752, 10.262, 3.871], [9.935, 8.837, 6.029], [4.026, 10.832, 3.184], [8.197, 5.065, 2.75], [9.747, 4.162, 8.712], [0.118, 6.031, 6.151], [8.09, 6.685, 5.843], [2.393, 4.89, 4.619], [6.489, 0.581, 1.193], [2.728, 2.738, 9.319], [6.108, 4.602, 4.743], [5.635, 8.099, 1.095], [7.616, 5.188, 10.266], [3.836, 6.885, 3.423], [2.52, 8.998, 4.341], [0.013, 8.437, 0.972], [0.532, 3.221, 6.749], [9.162, 4.082, 5.011], [1.24, 10.235, 6.741], [7.448, 2.32, 5.647], [6.854, 10.159, 9.46], [4.907, 5.366, 9.366], [2.847, 8.166, 0.872], [0.562, 2.682, 0.119], [10.727, 9.969, 3.464], [8.605, 2.939, 0.601], [7.292, 10.182, 6.725], [9.841, 9.628, 9.157], [0.661, 3.066, 2.846], [5.117, 0.732, 5.555], [6.013, 8.309, 4.335], [2.742, 1.792, 6.534], [4.714, 5.273, 1.493], [9.6, 0.806, 6.043], [10.383, 6.641, 8.807]], "Sn": [[0.562, 5.02, 7.793], [2.282, 1.466, 0.034], [6.563, 8.254, 10.09], [0.048, 1.071, 2.633], [6.355, 3.934, 9.073], [5.854, 0.926, 10.125], [4.205, 7.944, 5.147]]}}, "run_times": ["r²SCAN response to a field in our DFT code, 4 runs (101 atoms): 27 to 29 s each on one H100."]}